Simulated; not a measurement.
{"reaction": "[Al(H₂O)₆]³⁺ + C₄H₄O₄²⁻ ⇌ [Al(C₄H₄O₄)(H₂O)₅]⁺ + H₂O", "what": "Binding of C₄H₄O₄²⁻, to give Al(III) with 1 × succinate, at a net charge of +1", "ligand": {"name": "succinate", "as_a_neutral_molecule": "C₄H₆O₄", "SMILES_without_its_movable_protons,_and_with_its_donors_numbered": "[O-:1]C(=[O:2])CCC([O-:3])=[O:4]"}, "about": "An equilibrium in water at 25 °C and infinite dilution, of the sort that decides what wet etches, cleans and polishes dissolve and keep in solution. A complex here has one central atom, and is given in its lowest form found, with whatever number of bound waters that has. Ions and ligands are crossed to fill series, so many of these species would really precipitate, polymerise or react further, or form too slowly to be seen, and none of that is considered.", "series": ["Binding of C₄H₄O₄²⁻, to give M(III) with 1 × succinate, at a net charge of +1", "Binding of L, with a charge of −2, to give Al(III) with 1 × L, at a net charge of +1", "Binding of C₄H₄O₄²⁻, to give Al(III) with n × succinate, at a net charge of +3 − 2n"], "method": {"solvent": "There are two models of the water, both inside a continuum. The fuller one gives each solute 12 explicit outer waters, beyond any that are bound to its centre. The other has no outer waters. The continuum has no hydrogen bonds, and hydrates small or highly charged ions too weakly, so without outer waters a reaction that neutralises charge is often too favourable by many powers of ten.", "structures": "The learned potential OrbMol-v2, with a cheap continuum and corrections from DFT, searched the number of bound waters, the donors, the protons' places, the shape and the conformation. The lowest forms were then relaxed in B3LYP-D4 by PySCF, in C-PCM water with SMD's radii, with def2-SVP on H to F, def2-TZVP on heavier atoms (less the main groups' f functions), and diffuse functions on N, chalcogens and halogens. They were ranked by their free energy in ωB97M-V, the main method, less 8 kJ/mol for each bound water, which is our estimate of its gain from outer waters. The lowest was given outer waters, as were any close second and any likely form with one or two more bound waters, which may last only among outer ones. The lowest of those was then taken, by that method and the potential's vibrations, or by DFT's own where those were in doubt. It's used in every method. The model with no outer waters uses the form from which that cluster was begun, which needn't be its own lowest. Except under its clusters, a species is described below as it is with no outer waters.", "outer_waters": "The learned potential searched about 250 arrangements of the outer waters on that form, and B3LYP-D4 relaxed the whole of the likeliest cluster in which the solute keeps its protons and ligands. Its vibrations are from one-sided differences of DFT's forces, less the potential's estimate of their anharmonic error. A solute X has the chemical potential of X(H₂O)₁₂, less that of (H₂O)₁₂ at a twelfth of the liquid's concentration. One minimum so stands for the liquid's many arrangements. Bound waters may come off as it relaxes, which leaves more than 12 outer ones, and those further ones are subtracted at water's own chemical potential. The solute's conformation isn't searched again among the waters, so it may keep an inner hydrogen bond that they would really open. A free ligand, or an ion with only water's ligands, usually has the mean of two or three independent searches. Any CCSD(T) value with outer waters is ωB97M-V's, plus what CCSD(T) changes in the reaction without them, in which each proton is for this counted as H₃O⁺ less H₂O. There is none if a species has another form among the waters.", "free_energies": "All methods share the terms for nuclear motion: a rigid rotor with B3LYP-D4's unscaled harmonic vibrations, from differences of its forces, with Grimme's free-rotor entropy for modes under about 100 cm⁻¹. Small imaginary wavenumbers, which waters' nearly free turns often give, count as real. The terms include the spin's multiplicity and the symmetry number, which for a complex and its clusters is that of its donors on the nearest ideal polyhedron, halved if it's chiral and its ligand isn't. A linear complex has the whole molecule's, if that is larger. Other forms, conformers and orbital degeneracy aren't counted. Solutes are at 1 mol/L, and water is the pure liquid.", "energies": "Final energies are single points by PySCF, in the def2-TZVPD basis with density fitting, in SMD's continuum of water at 25 °C, with SMD18's radii for Br and I and at least 2 Å for each metal. Elements past Kr have def2's scalar-relativistic core potentials, and there is no other relativity, no spin–orbit coupling and no counterpoise correction. The second continuum is C-PCM, with 1.2 times the van der Waals radii (1.32 Å for H, and at least 2.4 Å for metals) and no surface tensions. The values in a vacuum are on the same structures. There most ions with two or more negative charges don't bind their last electrons, which only the basis holds in. CCSD(T) is a composite estimate of its basis limit in a vacuum, with ωB97M-V's solvation energy added: Hartree–Fock in quadruple zeta, MP2's correlation extrapolated from triple and quadruple zeta (both by PySCF), and Psi4's DLPNO-CCSD(T) less its local MP2 in triple zeta, with its normal cut-offs, but for a tight one on pairs and looser ones on triples. The bases are jun-cc-pV(n+d)Z for H, B to F and Al to Cl, cc-pwCVnZ for the d block, and aug-cc-pwCVnZ less its highest diffuse shell for the heavier p block, with core potentials from Cu on. The d block's outer cores and the heavier p block's d shells are correlated, and other cores are frozen. On 14 small reactions of ours, the local approximation was 0.014 eV (0.6% of their mean size) from canonical CCSD(T) on average, and at most 0.04 eV (3%), and bound every complex a little too weakly.", "water": "With outer waters, a water molecule's chemical potential is the step from (H₂O)₁₂ to (H₂O)₁₃, by the means of about 16 searches of each. Without them, it's that of one molecule in the continuum, at 55.34 mol/L.", "properties": "Charges, spins and Wiberg's bond orders are of ωB97M-V's orbitals in SMD, in intrinsic atomic orbitals that are built on the free atoms' Hartree–Fock orbitals. The frontier levels are that calculation's too, where the lowest empty one is often a diffuse state, and the dipole is about the centre of mass.", "tests": "Of 464 species that were searched again with twice the starts, 13 came out over 14 kJ/mol lower with outer waters, which is 2.5 powers of ten in a constant, and 13 as much higher. The largest fall was 25 kJ/mol. Of 925 searches of outer waters on ions that had several, 1 ended over 25 kJ/mol above their middle one, or the lower of two. Such a stray is left out, but wouldn't be noticed in a complex with a ligand, which nearly always has only one. In 189 reactions with no outer waters, ωB97M-V/def2-QZVPPD was 2.9 kJ/mol from the main method on average (4.2% of their free energies' mean size). In 189 reactions with no outer waters, ωB97M-V by Psi4 was 0.9 kJ/mol from the main method on average (1.3% of their free energies' mean size).", "runs": "The runs below include those on rival forms, whose warnings needn't apply to the forms that are used."}, "results": [{"model": "with 12 outer waters", "equation": "[Al(H₂O)₆]³⁺ + C₄H₄O₄²⁻ ⇌ [Al(C₄H₄O₄)(H₂O)₅]⁺ + H₂O", "known_error": "Against 553 binding constants that were measured, or follow from measured constants, ωB97M-V's values with 12 outer waters were 2.5 powers of ten off on average (50% of their mean size), with a mean error of +1.8. The other methods' average misses were: PBE0-D3(BJ) 3.3, r²SCAN-D4 2.9, CCSD(T) 2.5 (on 131). Between like-charged cases that differ only in the ion or the ligand, the 2741 changes were off by 67% of their measured mean size, and 92% of the 1754 of a power of ten or more had the right sign. Within one oxidation state, the 2708 changes were off by 67% of their measured mean size, and 92% of the 1736 of a power of ten or more had the right sign. The check of ωB97M-V, whose marks were 2 powers of ten, 50% and 85%, was missed. For the 172 with a ligand that we class, like this one, as binding by two donors, the mean error was +2.3, with a standard deviation of 1.8. For the 22 with this case's charges, the mean error was +1.6, with a standard deviation of 1.7. For the 10 with this ion, the mean error was +3.8, with a standard deviation of 4.7. For the 3 with this ligand, the mean error was +3.5.", "scatter": "Independent searches of one solute's outer waters scatter by about 6 kJ/mol, which here is a standard deviation of about 1.3 in the value.", "log₁₀ K of binding": {"ωB97M-V": 6.2, "PBE0-D3(BJ)": 6.8, "r²SCAN-D4": 5.9, "CCSD(T)": 5.6}, "agreement": "The 4 methods agree in sign, and span 1.2, or 19% of ωB97M-V's value. They share the structures and the model of the water, whose errors aren't in that spread."}, {"model": "with no outer waters", "equation": "[Al(H₂O)₆]³⁺ + C₄H₄O₄²⁻ ⇌ [Al(C₄H₄O₄)(H₂O)₅]⁺ + H₂O", "known_error": "Against 553 binding constants that were measured, or follow from measured constants, ωB97M-V's values with no outer waters were 9.3 powers of ten off on average (185% of their mean size), with a mean error of +9.3. The other methods' average misses were: PBE0-D3(BJ) 10.0, r²SCAN-D4 10.1, LC-ωPBE-D3(BJ) 10.4, CCSD(T) 9.1 (on 188). Between like-charged cases that differ only in the ion or the ligand, the 2741 changes were off by 121% of their measured mean size, and 93% of the 1754 of a power of ten or more had the right sign. Within one oxidation state, the 2708 changes were off by 120% of their measured mean size, and 93% of the 1736 of a power of ten or more had the right sign. The check of ωB97M-V, whose marks were 2 powers of ten, 50% and 85%, was missed. For the 172 with a ligand that we class, like this one, as binding by two donors, the mean error was +9.8, with a standard deviation of 4.6. For the 22 with this case's charges, the mean error was +14.4, with a standard deviation of 6.3. For the 10 with this ion, the mean error was +20.4, with a standard deviation of 11.9. For the 3 with this ligand, the mean error was +10.1.", "log₁₀ K of binding": {"ωB97M-V": 21.5, "PBE0-D3(BJ)": 22.5, "r²SCAN-D4": 22.9, "LC-ωPBE-D3(BJ)": 21.3, "CCSD(T)": 20.9}, "agreement": "The 5 methods agree in sign, and span 2.0, or 9% of ωB97M-V's value. They share the structures and the model of the water, whose errors aren't in that spread.", "in_another_continuum": {"ωB97M-V in C-PCM": 34.8}}], "free_energy's_parts_kJ_per_mol": {"ωB97M-V energy in a vacuum": -2514.8, "ωB97M-V SMD solvation": 2362.5, "B3LYP-D4 nuclear motion, with spin and symmetry": 29.5, "total with no outer waters": -122.8, "ωB97M-V change to the model with outer waters": 87.3, "total with 12 outer waters": -35.5}, "species": [{"species": "[Al(H₂O)₆]³⁺", "spin": "singlet", "coordination_number": 6, "shape": "octahedral", "bonds_to_the_centre": [{"donor": "H₂O", "B3LYP-D4_lengths_Å": [1.901, 1.901, 1.902, 1.902, 1.902, 1.903], "ωB97M-V_bond_orders": [0.38, 0.38, 0.38, 0.38, 0.37, 0.38]}], "ωB97M-V_charges_e": {"Al": 1.6, "H₂O, on average": 0.23}, "most_positive_proton": {"on": "O", "ωB97M-V_charge_e": 0.462, "B3LYP-D4_bond_length_Å": 0.973}, "ωB97M-V_levels_eV": {"highest filled": -13.354, "lowest empty": 0.156}, "ωB97M-V_dipole_D": 2.11, "ωB97M-V_SMD_solvation_energy_kJ_per_mol": -1971.8, "CCSD_T1_diagnostic": 0.008, "B3LYP-D4_zero_point_energy_kJ_per_mol": 400.5, "B3LYP-D4_symmetric_stretch_of_the_bonds_to_the_centre_cm⁻¹": 475, "symmetry_number": 24, "searched": {"relaxations by the learned potential": 264, "constitutions ranked by DFT": 7, "forms that DFT began to relax": 2}, "its_clusters_with_outer_waters": [{"hydrogen_bonds_given_to_the_outer_waters": 12, "hydrogen_bonds_taken_from_them": 1, "ωB97M-V_charge_on_them_e": 1.05, "B3LYP-D4_bonds_to_the_centre_Å": {"H₂O": [1.897, 1.899, 1.904, 1.906, 1.91, 1.936]}, "ωB97M-V_chemical_potential_less_that_with_no_outer_waters_kJ_per_mol": -100.9}, {"hydrogen_bonds_given_to_the_outer_waters": 12, "hydrogen_bonds_taken_from_them": 1, "ωB97M-V_charge_on_them_e": 1.06, "B3LYP-D4_bonds_to_the_centre_Å": {"H₂O": [1.897, 1.903, 1.908, 1.912, 1.913, 1.917]}, "ωB97M-V_chemical_potential_less_that_with_no_outer_waters_kJ_per_mol": -102.1}, {"hydrogen_bonds_given_to_the_outer_waters": 12, "hydrogen_bonds_taken_from_them": 1, "ωB97M-V_charge_on_them_e": 1.04, "B3LYP-D4_bonds_to_the_centre_Å": {"H₂O": [1.903, 1.906, 1.907, 1.907, 1.916, 1.925]}, "ωB97M-V_chemical_potential_less_that_with_no_outer_waters_kJ_per_mol": -100.4}]}, {"species": "C₄H₄O₄²⁻", "spin": "singlet", "ωB97M-V_most_negative_donor's_charge_e": -0.8, "ωB97M-V_levels_eV": {"highest filled": -9.354, "lowest empty": 1.169}, "ωB97M-V_dipole_D": 8.32, "ωB97M-V_SMD_solvation_energy_kJ_per_mol": -891.3, "CCSD_T1_diagnostic": 0.0175, "B3LYP-D4_zero_point_energy_kJ_per_mol": 209.6, "symmetry_number": 2, "searched": {"relaxations by the learned potential": 176, "constitutions ranked by DFT": 1, "forms that DFT began to relax": 3}, "its_clusters_with_outer_waters": [{"hydrogen_bonds_given_to_the_outer_waters": 0, "hydrogen_bonds_taken_from_them": 10, "ωB97M-V_charge_on_them_e": -0.64, "ωB97M-V_chemical_potential_less_that_with_no_outer_waters_kJ_per_mol": -41.9}, {"hydrogen_bonds_given_to_the_outer_waters": 0, "hydrogen_bonds_taken_from_them": 11, "ωB97M-V_charge_on_them_e": -0.68, "ωB97M-V_chemical_potential_less_that_with_no_outer_waters_kJ_per_mol": -43.7}, {"hydrogen_bonds_given_to_the_outer_waters": 0, "hydrogen_bonds_taken_from_them": 8, "ωB97M-V_charge_on_them_e": -0.6, "ωB97M-V_chemical_potential_less_that_with_no_outer_waters_kJ_per_mol": -40.7}]}, {"species": "[Al(C₄H₄O₄)(H₂O)₅]⁺", "spin": "singlet", "coordination_number": 6, "shape": "octahedral", "opposite_each_other": ["H₂O and H₂O", "H₂O and H₂O", "H₂O and carboxyl O of C₄H₄O₄"], "bonds_to_the_centre": [{"donor": "carboxyl O of C₄H₄O₄", "B3LYP-D4_lengths_Å": [1.837], "ωB97M-V_bond_orders": [0.45]}, {"donor": "H₂O", "B3LYP-D4_lengths_Å": [1.916, 1.919, 1.923, 1.924, 1.941], "ωB97M-V_bond_orders": [0.37, 0.38, 0.37, 0.37, 0.35]}], "ωB97M-V_charges_e": {"Al": 1.52, "C₄H₄O₄": -1.36, "H₂O, on average": 0.17}, "most_positive_proton": {"on": "O", "ωB97M-V_charge_e": 0.458, "B3LYP-D4_bond_length_Å": 0.972}, "ωB97M-V_levels_eV": {"highest filled": -10.064, "lowest empty": 0.438}, "ωB97M-V_dipole_D": 21.65, "ωB97M-V_SMD_solvation_energy_kJ_per_mol": -469.8, "CCSD_T1_diagnostic": 0.0134, "B3LYP-D4_zero_point_energy_kJ_per_mol": 555.2, "symmetry_number": 4, "searched": {"relaxations by the learned potential": 220, "constitutions ranked by DFT": 31, "forms that DFT began to relax": 9}, "other_forms": [{"form": "[Al(C₄H₅O₄)(OH)(H₂O)₄]⁺", "spin": "singlet", "shape": "octahedral", "donors": {"carboxyl O of C₄H₅O₄": 1, "H₂O": 4, "OH": 1}, "the_ligands'_movable_protons_are_on": {"carboxyl O": 1}, "free_energy_above_it_with_no_outer_waters_kJ_per_mol": {"ωB97M-V": 6.4, "PBE0-D3(BJ)": 6.5, "r²SCAN-D4": 7.3, "LC-ωPBE-D3(BJ)": 6.0}}, {"form": "[Al(C₄H₄O₄)(H₂O)₄]⁺", "spin": "singlet", "shape": "octahedral", "donors": {"carboxyl O of C₄H₄O₄": 2, "H₂O": 4}, "free_energy_above_it_with_no_outer_waters_kJ_per_mol": {"ωB97M-V": 2.1, "PBE0-D3(BJ)": 8.4, "r²SCAN-D4": 11.4, "LC-ωPBE-D3(BJ)": 2.5}}], "B3LYP-D4_harmonic_wavenumbers_cm⁻¹": "55 69 106 121 136 153 159 166 168 195 204 218 240 246 264 271 279 300 324 332 346 369 374 387 404 414 424 469 519 526 533 563 576 622 687 691 707 711 723 751 757 869 888 945 963 1007 1021 1027 1058 1181 1221 1311 1340 1380 1416 1428 1438 1513 1583 1588 1606 1630 1635 1649 2824 2987 3003 3055 3063 3109 3125 3731 3734 3771 3778 3783 3801 3804", "B3LYP-D4_atoms_Å": "Al 0.000 0.000 0.000; O -1.133 -0.752 1.234; C -1.797 -0.261 2.231; O -1.366 0.680 2.923; C -3.157 -0.872 2.498; C -3.659 -1.804 1.388; C -3.463 -1.215 -0.007; O -3.028 -1.964 -0.930; O -3.700 0.022 -0.167; H -3.849 -0.034 2.669; H -3.098 -1.416 3.456; H -4.735 -1.990 1.538; H -3.153 -2.778 1.430; O 1.415 -1.194 0.583; O -0.494 -1.308 -1.322; O 0.548 1.330 1.276; O 1.249 0.730 -1.256; O -1.408 1.120 -0.669; H -0.084 1.262 2.062; H 2.347 -0.933 0.485; H -2.357 0.767 -0.574; H -1.459 -1.597 -1.283; H 1.649 1.608 -1.140; H 0.043 -2.116 -1.368; H -1.318 1.485 -1.564; H 1.126 0.587 -2.210; H 0.583 2.262 1.005; H 1.325 -1.621 1.452", "its_clusters_with_outer_waters": [{"hydrogen_bonds_given_to_the_outer_waters": 7, "hydrogen_bonds_taken_from_them": 4, "ωB97M-V_charge_on_them_e": 0.38, "B3LYP-D4_bonds_to_the_centre_Å": {"carboxyl O of C₄H₄O₄": [1.881], "H₂O": [1.893, 1.898, 1.904, 1.904, 1.951]}, "ωB97M-V_chemical_potential_less_that_with_no_outer_waters_kJ_per_mol": -65.0}], "the_first_cluster's_B3LYP-D4_atoms_Å": "Al 0.000 0.000 0.000; O -0.986 -0.754 1.414; C -1.655 -0.194 2.374; O -1.303 0.870 2.913; C -2.921 -0.906 2.807; C -3.324 -2.071 1.902; C -3.356 -1.704 0.425; O -2.924 -2.558 -0.417; O -3.786 -0.564 0.091; H -3.712 -0.142 2.863; H -2.770 -1.260 3.840; H -4.337 -2.409 2.179; H -2.652 -2.928 2.037; O 1.493 -1.128 0.352; O -0.642 -1.306 -1.218; O 0.694 1.301 1.205; O 0.880 0.874 -1.431; O -1.587 1.069 -0.382; H 0.075 1.395 1.976; H 2.392 -0.817 0.632; H -2.435 0.590 -0.222; H -1.451 -1.832 -1.007; H 1.836 1.144 -1.367; H -0.008 -1.873 -1.735; H -1.678 1.460 -1.297; H 0.647 0.664 -2.377; H 1.031 2.198 0.912; H 1.467 -2.113 0.281; O -0.918 -2.055 -4.408; H -0.298 -2.558 -3.847; H -1.797 -2.145 -3.956; O -1.998 1.892 -2.871; H -1.275 1.447 -3.380; H -1.965 2.831 -3.107; O 1.077 -2.887 -2.522; H 1.881 -2.403 -2.766; H 1.296 -3.359 -1.682; O 1.767 3.534 0.294; H 2.218 4.067 0.966; H 2.483 3.059 -0.188; O -3.358 -2.275 -3.167; H -3.214 -2.461 -2.210; H -3.725 -1.361 -3.140; O 0.027 0.416 -3.916; H -0.325 -0.495 -4.134; H 0.551 0.699 -4.680; O 1.242 -3.820 0.033; H 0.312 -4.184 0.068; H 1.838 -4.542 0.284; O 3.372 1.689 -0.986; H 3.714 1.055 -0.314; H 4.050 1.760 -1.674; O -1.303 -4.662 0.123; H -1.931 -3.906 -0.022; H -1.514 -5.299 -0.576; O 0.300 -2.961 2.802; H 0.796 -3.420 2.105; H -0.148 -2.247 2.310; O -4.282 0.263 -2.526; H -4.134 -0.035 -1.598; H -3.543 0.882 -2.704; O 3.911 -0.153 0.992; H 4.663 -0.762 0.913; H 3.976 0.221 1.886"}], "run_times": ["a search by a learned potential (OrbMol-v2, with a cheap continuum), with single points by B3LYP-D4 in C-PCM water in PySCF, 3 runs (3 to 22 atoms): 18 to 154 s each on 8 vCPUs (AMD EPYC).", "relaxation of the likeliest forms by B3LYP-D4 in C-PCM water, in PySCF, 2 runs (19 to 28 atoms): 181 to 620 s each on 8 vCPUs (AMD EPYC).", "a search by a learned potential (OrbMol-v2, with a cheap continuum), with single points and forces by B3LYP-D4 in C-PCM water in PySCF (22 atoms): 209 s on 8 vCPUs (AMD EPYC).", "relaxation of the likeliest forms by B3LYP-D4 in C-PCM water, in PySCF, 2 runs (3 to 12 atoms): 17 to 123 s each on 4 vCPUs (AMD EPYC).", "vibrations by B3LYP-D4 in C-PCM water, in PySCF, 2 runs (3 to 12 atoms): 5 to 228 s each on 4 vCPUs (AMD EPYC, Intel Xeon).", "def2-TZVPD single points in PySCF, in four functionals in SMD water, and in ωB97M-V also in C-PCM and a vacuum, 6 runs (3 to 25 atoms): 11 to 1,251 s each on 4 vCPUs (AMD EPYC).", "vibrations by B3LYP-D4 in C-PCM water, in PySCF, 4 runs (19 to 28 atoms): 289 to 1,298 s each on 16 vCPUs (AMD EPYC).", "a search of outer waters by a learned potential (OrbMol-v2, with a cheap continuum), 8 runs (48 to 64 atoms): 811 to 1,741 s each on 32 vCPUs (AMD EPYC, Intel Xeon).", "relaxation with outer waters by B3LYP-D4 in C-PCM water, in PySCF, 6 runs (48 to 55 atoms): 510 to 1,517 s each on 16 vCPUs (AMD EPYC, Intel Xeon).", "vibrations with outer waters by B3LYP-D4 in C-PCM water, in PySCF, 16 runs (48 to 64 atoms): 997 to 6,364 s each on 32 vCPUs (AMD EPYC, Intel Xeon).", "def2-TZVPD single points in PySCF, in three functionals in SMD water, 6 runs (48 to 55 atoms): 752 to 2,255 s each on 16 vCPUs (AMD EPYC).", "a search by a learned potential (OrbMol-v2, with a cheap continuum), with single points and forces by B3LYP-D4 in C-PCM water in PySCF (28 atoms): 800 s on 16 vCPUs (Intel Xeon).", "def2-TZVPD single points in PySCF, in four functionals in SMD water, and in ωB97M-V also in C-PCM and a vacuum, 3 runs (28 atoms): 672 to 736 s each on 8 vCPUs (AMD EPYC).", "relaxation with outer waters by B3LYP-D4 in C-PCM water, in PySCF, 2 runs (64 atoms): 1,224 to 1,838 s each on 32 vCPUs (AMD EPYC).", "def2-TZVPD single points in PySCF, in three functionals in SMD water, 2 runs (64 atoms): 1,340 to 1,408 s each on 32 vCPUs (Intel Xeon)."]}